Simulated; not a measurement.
{"formula": "KCa(NH2)3", "space_group": "P2_1/c", "property": "infrared spectrum", "method": {"name": "r²SCAN, from the harmonic vibrations at Γ and the Born charges", "program": "dft", "known_error": "In our tests of r²SCAN on 200 measured infrared and Raman lines of 41 crystals, half of the frequencies were within 1.6% and nine in ten within 7%, soft ones worst, but no intensity was compared with a measurement."}, "notes": ["By symmetry, the optical modes are 33Ag + 33Bg, seen in Raman spectra alone; and 32Au + 31Bu, seen in infrared spectra alone.", "Only a few kinds of bond are examined in naming a mode's motion, so it may also stretch others.", "The lines are at their harmonic, transverse frequencies. Stability away from Γ wasn't calculated. Intensities are areas, averaged over directions and for a mole of the formula as it's written. A relative one has the largest as 100, and is null where symmetry forbids the line. Brackets give the direction of the field that is absorbed. Only the main shares of the kinetic energy are given.", "Harmonic stretches of bonds to H lie several per cent above the real ones.", "The remaining notes are on the crystal's structure and ground state.", "The gap in r²SCAN is typically 20 to 30% too narrow, by our tests."], "caution": "Some of these results are doubtful; see the notes after them.", "structure": {"cell": {"a": 6.638, "b": 11.503, "c": 6.643, "beta": 107.51}, "sites": [["K", "4e", 0.2485, 0.088, 0.1132], ["Ca", "4e", 0.3389, 0.7382, 0.5857], ["N", "4e", 0.0917, 0.6644, 0.7643], ["N", "4e", 0.303, 0.5895, 0.3132], ["N", "4e", 0.4011, 0.1711, 0.567], ["H", "4e", 0.0557, 0.5921, 0.8355], ["H", "4e", 0.0462, 0.2106, 0.7732], ["H", "4e", 0.1453, 0.5902, 0.2318], ["H", "4e", 0.2477, 0.1626, 0.5658], ["H", "4e", 0.3457, 0.5088, 0.2773], ["H", "4e", 0.4468, 0.0863, 0.5638]], "relaxed_in": "r²SCAN", "starting_structure": "a calculated one from the Materials Project"}, "values": {"infrared_active_lines": 63, "strongest_line_cm-1": 246, "its_intensity_km_per_mol": 484, "total_intensity_km_per_mol": 2475, "highest_polar_longitudinal_frequency_cm-1": 3481, "lines": [{"frequency_cm-1": 37, "symmetry": "Ag", "relative_intensity": null, "raman_active": true, "kinetic_energy": "N 34%, Ca 34%, K 25%"}, {"frequency_cm-1": 48, "symmetry": "Ag", "relative_intensity": null, "raman_active": true, "kinetic_energy": "K 39%, N 29%, Ca 28%"}, {"frequency_cm-1": 50, "symmetry": "Bg", "relative_intensity": null, "raman_active": true, "kinetic_energy": "K 45%, N 39%"}, {"frequency_cm-1": 66, "symmetry": "Au (∥ b)", "relative_intensity": 1, "raman_active": false, "kinetic_energy": "K 48%, N 43%"}, {"frequency_cm-1": 67, "symmetry": "Bg", "relative_intensity": null, "raman_active": true, "kinetic_energy": "K 88%"}, {"frequency_cm-1": 69, "symmetry": "Au (∥ b)", "relative_intensity": 8, "raman_active": false, "kinetic_energy": "K 82%"}, {"frequency_cm-1": 70, "symmetry": "Ag", "relative_intensity": null, "raman_active": true, "kinetic_energy": "K 75%"}, {"frequency_cm-1": 81, "symmetry": "Bg", "relative_intensity": null, "raman_active": true, "kinetic_energy": "K 44%, N 42%"}, {"frequency_cm-1": 84, "symmetry": "Bu (⊥ b)", "relative_intensity": 11, "raman_active": false, "kinetic_energy": "K 74%"}, {"frequency_cm-1": 92, "symmetry": "Ag", "relative_intensity": null, "raman_active": true, "kinetic_energy": "K 58%, Ca 20%, N 17%"}, {"frequency_cm-1": 99, "symmetry": "Bu (⊥ b)", "relative_intensity": 2, "raman_active": false, "kinetic_energy": "K 49%, N 34%"}, {"frequency_cm-1": 105, "symmetry": "Bg", "relative_intensity": null, "raman_active": true, "kinetic_energy": "Ca 51%, N 31%"}, {"frequency_cm-1": 108, "symmetry": "Au (∥ b)", "relative_intensity": 0, "raman_active": false, "kinetic_energy": "K 59%, N 24%"}, {"frequency_cm-1": 110, "symmetry": "Au (∥ b)", "relative_intensity": 6, "raman_active": false, "kinetic_energy": "K 52%, N 34%"}, {"frequency_cm-1": 117, "symmetry": "Bu (⊥ b)", "relative_intensity": 0, "raman_active": false, "kinetic_energy": "K 46%, N 39%"}, {"frequency_cm-1": 120, "symmetry": "Bg", "relative_intensity": null, "raman_active": true, "kinetic_energy": "K 57%, N 20%, Ca 16%"}, {"frequency_cm-1": 131, "symmetry": "Au (∥ b)", "relative_intensity": 3, "raman_active": false, "kinetic_energy": "Ca 34%, N 31%, H 26%"}, {"frequency_cm-1": 131, "symmetry": "Ag", "relative_intensity": null, "raman_active": true, "kinetic_energy": "K 60%, N 28%"}, {"frequency_cm-1": 141, "symmetry": "Bu (⊥ b)", "relative_intensity": 14, "raman_active": false, "kinetic_energy": "K 55%, N 25%"}, {"frequency_cm-1": 145, "symmetry": "Ag", "relative_intensity": null, "raman_active": true, "kinetic_energy": "Ca 69%, N 20%"}, {"frequency_cm-1": 150, "symmetry": "Bg", "relative_intensity": null, "raman_active": true, "kinetic_energy": "Ca 38%, K 31%, N 17%"}, {"frequency_cm-1": 151, "symmetry": "Bu (⊥ b)", "relative_intensity": 0, "raman_active": false, "kinetic_energy": "Ca 71%, N 19%"}, {"frequency_cm-1": 152, "symmetry": "Ag", "relative_intensity": null, "raman_active": true, "kinetic_energy": "N 46%, K 25%"}, {"frequency_cm-1": 166, "symmetry": "Bg", "relative_intensity": null, "raman_active": true, "kinetic_energy": "N 38%, H 29%, Ca 25%"}, {"frequency_cm-1": 168, "symmetry": "Au (∥ b)", "relative_intensity": 1, "raman_active": false, "kinetic_energy": "N 39%, Ca 38%, H 17%"}, {"frequency_cm-1": 171, "symmetry": "Ag", "relative_intensity": null, "raman_active": true, "kinetic_energy": "N 73%, H 22%", "motion": "shifts NH₂ groups"}, {"frequency_cm-1": 179, "symmetry": "Bu (⊥ b)", "relative_intensity": 8, "raman_active": false, "kinetic_energy": "N 68%, H 29%", "motion": "shifts NH₂ groups"}, {"frequency_cm-1": 184, "symmetry": "Au (∥ b)", "relative_intensity": 0, "raman_active": false, "kinetic_energy": "N 69%, H 24%", "motion": "shifts NH₂ groups"}, {"frequency_cm-1": 191, "symmetry": "Bg", "relative_intensity": null, "raman_active": true, "kinetic_energy": "N 74%, H 21%", "motion": "shifts NH₂ groups"}, {"frequency_cm-1": 195, "symmetry": "Ag", "relative_intensity": null, "raman_active": true, "kinetic_energy": "N 68%, H 21%", "motion": "shifts NH₂ groups"}, {"frequency_cm-1": 206, "symmetry": "Bu (⊥ b)", "relative_intensity": 5, "raman_active": false, "kinetic_energy": "N 65%, H 21%", "motion": "shifts NH₂ groups"}, {"frequency_cm-1": 215, "symmetry": "Bg", "relative_intensity": null, "raman_active": true, "kinetic_energy": "N 92%", "motion": "shifts NH₂ groups"}, {"frequency_cm-1": 216, "symmetry": "Ag", "relative_intensity": null, "raman_active": true, "kinetic_energy": "N 87%", "motion": "shifts NH₂ groups"}, {"frequency_cm-1": 218, "symmetry": "Au (∥ b)", "relative_intensity": 1, "raman_active": false, "kinetic_energy": "N 90%", "motion": "shifts NH₂ groups"}, {"frequency_cm-1": 219, "symmetry": "Bu (⊥ b)", "relative_intensity": 3, "raman_active": false, "kinetic_energy": "N 88%", "motion": "shifts NH₂ groups"}, {"frequency_cm-1": 240, "symmetry": "Bg", "relative_intensity": null, "raman_active": true, "kinetic_energy": "N 68%, Ca 24%", "motion": "shifts NH₂ groups"}, {"frequency_cm-1": 244, "symmetry": "Ag", "relative_intensity": null, "raman_active": true, "kinetic_energy": "N 54%, Ca 39%"}, {"frequency_cm-1": 246, "symmetry": "Au (∥ b)", "relative_intensity": 1, "raman_active": false, "kinetic_energy": "N 75%, Ca 19%", "motion": "shifts NH₂ groups"}, {"frequency_cm-1": 246, "symmetry": "Bg", "relative_intensity": null, "raman_active": true, "kinetic_energy": "N 57%, Ca 30%", "motion": "shifts NH₂ groups"}, {"frequency_cm-1": 246, "symmetry": "Bu (⊥ b)", "relative_intensity": 100, "raman_active": false, "kinetic_energy": "N 51%, Ca 42%"}, {"frequency_cm-1": 254, "symmetry": "Au (∥ b)", "relative_intensity": 0, "raman_active": false, "kinetic_energy": "Ca 46%, N 35%, H 17%"}, {"frequency_cm-1": 257, "symmetry": "Bu (⊥ b)", "relative_intensity": 4, "raman_active": false, "kinetic_energy": "N 76%, Ca 16%", "motion": "shifts NH₂ groups"}, {"frequency_cm-1": 258, "symmetry": "Ag", "relative_intensity": null, "raman_active": true, "kinetic_energy": "N 80%", "motion": "shifts NH₂ groups"}, {"frequency_cm-1": 269, "symmetry": "Ag", "relative_intensity": null, "raman_active": true, "kinetic_energy": "N 56%, H 31%", "motion": "shifts NH₂ groups"}, {"frequency_cm-1": 274, "symmetry": "Au (∥ b)", "relative_intensity": 0, "raman_active": false, "kinetic_energy": "N 78%, H 15%", "motion": "shifts NH₂ groups"}, {"frequency_cm-1": 277, "symmetry": "Bg", "relative_intensity": null, "raman_active": true, "kinetic_energy": "N 71%, H 25%", "motion": "shifts NH₂ groups"}, {"frequency_cm-1": 281, "symmetry": "Au (∥ b)", "relative_intensity": 1, "raman_active": false, "kinetic_energy": "N 62%, H 35%", "motion": "shifts NH₂ groups"}, {"frequency_cm-1": 282, "symmetry": "Bu (⊥ b)", "relative_intensity": 4, "raman_active": false, "kinetic_energy": "H 74%, N 24%", "motion": "turns NH₂ groups"}, {"frequency_cm-1": 290, "symmetry": "Bg", "relative_intensity": null, "raman_active": true, "kinetic_energy": "N 68%, H 28%", "motion": "shifts NH₂ groups"}, {"frequency_cm-1": 290, "symmetry": "Bu (⊥ b)", "relative_intensity": 21, "raman_active": false, "kinetic_energy": "N 55%, H 37%", "motion": "shifts NH₂ groups"}, {"frequency_cm-1": 297, "symmetry": "Ag", "relative_intensity": null, "raman_active": true, "kinetic_energy": "H 51%, N 43%"}, {"frequency_cm-1": 299, "symmetry": "Au (∥ b)", "relative_intensity": 18, "raman_active": false, "kinetic_energy": "N 60%, H 21%, Ca 19%", "motion": "shifts NH₂ groups"}, {"frequency_cm-1": 299, "symmetry": "Bu (⊥ b)", "relative_intensity": 9, "raman_active": false, "kinetic_energy": "N 58%, H 29%", "motion": "shifts NH₂ groups"}, {"frequency_cm-1": 300, "symmetry": "Ag", "relative_intensity": null, "raman_active": true, "kinetic_energy": "H 47%, N 37%"}, {"frequency_cm-1": 302, "symmetry": "Bg", "relative_intensity": null, "raman_active": true, "kinetic_energy": "N 55%, H 41%", "motion": "shifts NH₂ groups"}, {"frequency_cm-1": 330, "symmetry": "Bu (⊥ b)", "relative_intensity": 48, "raman_active": false, "kinetic_energy": "H 41%, N 37%, Ca 22%"}, {"frequency_cm-1": 336, "symmetry": "Bg", "relative_intensity": null, "raman_active": true, "kinetic_energy": "N 42%, H 29%, Ca 28%"}, {"frequency_cm-1": 336, "symmetry": "Au (∥ b)", "relative_intensity": 19, "raman_active": false, "kinetic_energy": "H 71%, N 21%", "motion": "turns NH₂ groups"}, {"frequency_cm-1": 345, "symmetry": "Au (∥ b)", "relative_intensity": 0, "raman_active": false, "kinetic_energy": "H 64%, N 33%", "motion": "turns NH₂ groups"}, {"frequency_cm-1": 346, "symmetry": "Bg", "relative_intensity": null, "raman_active": true, "kinetic_energy": "H 40%, Ca 31%, N 29%"}, {"frequency_cm-1": 346, "symmetry": "Ag", "relative_intensity": null, "raman_active": true, "kinetic_energy": "N 46%, H 36%, Ca 17%"}, {"frequency_cm-1": 353, "symmetry": "Au (∥ b)", "relative_intensity": 2, "raman_active": false, "kinetic_energy": "N 51%, Ca 38%", "motion": "shifts NH₂ groups"}, {"frequency_cm-1": 357, "symmetry": "Bu (⊥ b)", "relative_intensity": 7, "raman_active": false, "kinetic_energy": "N 55%, H 42%"}, {"frequency_cm-1": 372, "symmetry": "Bg", "relative_intensity": null, "raman_active": true, "kinetic_energy": "H 68%, N 23%", "motion": "turns NH₂ groups"}, {"frequency_cm-1": 373, "symmetry": "Au (∥ b)", "relative_intensity": 32, "raman_active": false, "kinetic_energy": "H 60%, N 25%", "motion": "turns NH₂ groups"}, {"frequency_cm-1": 379, "symmetry": "Ag", "relative_intensity": null, "raman_active": true, "kinetic_energy": "H 59%, N 39%", "motion": "turns NH₂ groups"}, {"frequency_cm-1": 385, "symmetry": "Ag", "relative_intensity": null, "raman_active": true, "kinetic_energy": "H 78%, N 21%", "motion": "turns NH₂ groups"}, {"frequency_cm-1": 393, "symmetry": "Bu (⊥ b)", "relative_intensity": 15, "raman_active": false, "kinetic_energy": "H 57%, N 43%", "motion": "turns NH₂ groups"}, {"frequency_cm-1": 406, "symmetry": "Bg", "relative_intensity": null, "raman_active": true, "kinetic_energy": "H 89%", "motion": "turns NH₂ groups"}, {"frequency_cm-1": 418, "symmetry": "Ag", "relative_intensity": null, "raman_active": true, "kinetic_energy": "H 65%, N 32%", "motion": "turns NH₂ groups"}, {"frequency_cm-1": 442, "symmetry": "Bu (⊥ b)", "relative_intensity": 4, "raman_active": false, "kinetic_energy": "H 96%", "motion": "turns NH₂ groups"}, {"frequency_cm-1": 446, "symmetry": "Bg", "relative_intensity": null, "raman_active": true, "kinetic_energy": "H 41%, N 37%, Ca 21%"}, {"frequency_cm-1": 465, "symmetry": "Au (∥ b)", "relative_intensity": 0, "raman_active": false, "kinetic_energy": "H 96%", "motion": "turns NH₂ groups"}, {"frequency_cm-1": 470, "symmetry": "Ag", "relative_intensity": null, "raman_active": true, "kinetic_energy": "H 95%", "motion": "turns NH₂ groups"}, {"frequency_cm-1": 477, "symmetry": "Bu (⊥ b)", "relative_intensity": 12, "raman_active": false, "kinetic_energy": "H 94%", "motion": "turns NH₂ groups"}, {"frequency_cm-1": 494, "symmetry": "Au (∥ b)", "relative_intensity": 0, "raman_active": false, "kinetic_energy": "H 95%", "motion": "turns NH₂ groups"}, {"frequency_cm-1": 504, "symmetry": "Bg", "relative_intensity": null, "raman_active": true, "kinetic_energy": "H 97%", "motion": "turns NH₂ groups"}, {"frequency_cm-1": 530, "symmetry": "Au (∥ b)", "relative_intensity": 3, "raman_active": false, "kinetic_energy": "H 89%", "motion": "turns NH₂ groups"}, {"frequency_cm-1": 532, "symmetry": "Bg", "relative_intensity": null, "raman_active": true, "kinetic_energy": "H 94%", "motion": "turns NH₂ groups"}, {"frequency_cm-1": 538, "symmetry": "Ag", "relative_intensity": null, "raman_active": true, "kinetic_energy": "H 94%", "motion": "turns NH₂ groups"}, {"frequency_cm-1": 543, "symmetry": "Bu (⊥ b)", "relative_intensity": 10, "raman_active": false, "kinetic_energy": "H 93%", "motion": "turns NH₂ groups"}, {"frequency_cm-1": 553, "symmetry": "Bu (⊥ b)", "relative_intensity": 39, "raman_active": false, "kinetic_energy": "H 94%", "motion": "turns NH₂ groups"}, {"frequency_cm-1": 553, "symmetry": "Au (∥ b)", "relative_intensity": 2, "raman_active": false, "kinetic_energy": "H 93%", "motion": "turns NH₂ groups"}, {"frequency_cm-1": 573, "symmetry": "Ag", "relative_intensity": null, "raman_active": true, "kinetic_energy": "H 98%", "motion": "turns NH₂ groups"}, {"frequency_cm-1": 579, "symmetry": "Bg", "relative_intensity": null, "raman_active": true, "kinetic_energy": "H 94%", "motion": "turns NH₂ groups"}, {"frequency_cm-1": 586, "symmetry": "Ag", "relative_intensity": null, "raman_active": true, "kinetic_energy": "H 96%", "motion": "turns NH₂ groups"}, {"frequency_cm-1": 587, "symmetry": "Bu (⊥ b)", "relative_intensity": 30, "raman_active": false, "kinetic_energy": "H 96%", "motion": "turns NH₂ groups"}, {"frequency_cm-1": 613, "symmetry": "Au (∥ b)", "relative_intensity": 3, "raman_active": false, "kinetic_energy": "H 96%", "motion": "turns NH₂ groups"}, {"frequency_cm-1": 622, "symmetry": "Bg", "relative_intensity": null, "raman_active": true, "kinetic_energy": "H 96%", "motion": "turns NH₂ groups"}, {"frequency_cm-1": 647, "symmetry": "Ag", "relative_intensity": null, "raman_active": true, "kinetic_energy": "H 94%", "motion": "turns NH₂ groups"}, {"frequency_cm-1": 651, "symmetry": "Bu (⊥ b)", "relative_intensity": 7, "raman_active": false, "kinetic_energy": "H 95%", "motion": "turns NH₂ groups"}, {"frequency_cm-1": 653, "symmetry": "Bg", "relative_intensity": null, "raman_active": true, "kinetic_energy": "H 94%", "motion": "turns NH₂ groups"}, {"frequency_cm-1": 674, "symmetry": "Au (∥ b)", "relative_intensity": 0, "raman_active": false, "kinetic_energy": "H 96%", "motion": "turns NH₂ groups"}, {"frequency_cm-1": 1526, "symmetry": "Au (∥ b)", "relative_intensity": 9, "raman_active": false, "kinetic_energy": "H 92%", "motion": "bends NH₂ groups"}, {"frequency_cm-1": 1528, "symmetry": "Ag", "relative_intensity": null, "raman_active": true, "kinetic_energy": "H 92%", "motion": "bends NH₂ groups"}, {"frequency_cm-1": 1532, "symmetry": "Bu (⊥ b)", "relative_intensity": 12, "raman_active": false, "kinetic_energy": "H 92%", "motion": "bends NH₂ groups"}, {"frequency_cm-1": 1533, "symmetry": "Bg", "relative_intensity": null, "raman_active": true, "kinetic_energy": "H 92%", "motion": "bends NH₂ groups"}, {"frequency_cm-1": 1537, "symmetry": "Ag", "relative_intensity": null, "raman_active": true, "kinetic_energy": "H 92%", "motion": "bends NH₂ groups"}, {"frequency_cm-1": 1542, "symmetry": "Bg", "relative_intensity": null, "raman_active": true, "kinetic_energy": "H 92%", "motion": "bends NH₂ groups"}, {"frequency_cm-1": 1547, "symmetry": "Au (∥ b)", "relative_intensity": 6, "raman_active": false, "kinetic_energy": "H 92%", "motion": "bends NH₂ groups"}, {"frequency_cm-1": 1551, "symmetry": "Bu (⊥ b)", "relative_intensity": 3, "raman_active": false, "kinetic_energy": "H 93%", "motion": "bends NH₂ groups"}, {"frequency_cm-1": 1565, "symmetry": "Bu (⊥ b)", "relative_intensity": 0, "raman_active": false, "kinetic_energy": "H 92%", "motion": "bends NH₂ groups"}, {"frequency_cm-1": 1567, "symmetry": "Bg", "relative_intensity": null, "raman_active": true, "kinetic_energy": "H 92%", "motion": "bends NH₂ groups"}, {"frequency_cm-1": 1572, "symmetry": "Ag", "relative_intensity": null, "raman_active": true, "kinetic_energy": "H 93%", "motion": "bends NH₂ groups"}, {"frequency_cm-1": 1576, "symmetry": "Au (∥ b)", "relative_intensity": 0, "raman_active": false, "kinetic_energy": "H 92%", "motion": "bends NH₂ groups"}, {"frequency_cm-1": 3391, "symmetry": "Au (∥ b)", "relative_intensity": 4, "raman_active": false, "kinetic_energy": "H 95%", "motion": "stretches N–H symmetrically"}, {"frequency_cm-1": 3391, "symmetry": "Ag", "relative_intensity": null, "raman_active": true, "kinetic_energy": "H 95%", "motion": "stretches N–H symmetrically"}, {"frequency_cm-1": 3391, "symmetry": "Bu (⊥ b)", "relative_intensity": 2, "raman_active": false, "kinetic_energy": "H 95%", "motion": "stretches N–H symmetrically"}, {"frequency_cm-1": 3392, "symmetry": "Bg", "relative_intensity": null, "raman_active": true, "kinetic_energy": "H 95%", "motion": "stretches N–H symmetrically"}, {"frequency_cm-1": 3393, "symmetry": "Bg", "relative_intensity": null, "raman_active": true, "kinetic_energy": "H 95%", "motion": "stretches N–H symmetrically"}, {"frequency_cm-1": 3394, "symmetry": "Ag", "relative_intensity": null, "raman_active": true, "kinetic_energy": "H 95%", "motion": "stretches N–H symmetrically"}, {"frequency_cm-1": 3394, "symmetry": "Bu (⊥ b)", "relative_intensity": 5, "raman_active": false, "kinetic_energy": "H 95%", "motion": "stretches N–H symmetrically"}, {"frequency_cm-1": 3395, "symmetry": "Au (∥ b)", "relative_intensity": 2, "raman_active": false, "kinetic_energy": "H 95%", "motion": "stretches N–H symmetrically"}, {"frequency_cm-1": 3398, "symmetry": "Au (∥ b)", "relative_intensity": 1, "raman_active": false, "kinetic_energy": "H 95%", "motion": "stretches N–H symmetrically"}, {"frequency_cm-1": 3398, "symmetry": "Bg", "relative_intensity": null, "raman_active": true, "kinetic_energy": "H 95%", "motion": "stretches N–H symmetrically"}, {"frequency_cm-1": 3398, "symmetry": "Bu (⊥ b)", "relative_intensity": 4, "raman_active": false, "kinetic_energy": "H 95%", "motion": "stretches N–H symmetrically"}, {"frequency_cm-1": 3399, "symmetry": "Ag", "relative_intensity": null, "raman_active": true, "kinetic_energy": "H 95%", "motion": "stretches N–H symmetrically"}, {"frequency_cm-1": 3469, "symmetry": "Au (∥ b)", "relative_intensity": 0, "raman_active": false, "kinetic_energy": "H 92%", "motion": "stretches N–H antisymmetrically"}, {"frequency_cm-1": 3469, "symmetry": "Bu (⊥ b)", "relative_intensity": 2, "raman_active": false, "kinetic_energy": "H 92%", "motion": "stretches N–H antisymmetrically"}, {"frequency_cm-1": 3469, "symmetry": "Ag", "relative_intensity": null, "raman_active": true, "kinetic_energy": "H 92%", "motion": "stretches N–H antisymmetrically"}, {"frequency_cm-1": 3469, "symmetry": "Bg", "relative_intensity": null, "raman_active": true, "kinetic_energy": "H 92%", "motion": "stretches N–H antisymmetrically"}, {"frequency_cm-1": 3474, "symmetry": "Au (∥ b)", "relative_intensity": 0, "raman_active": false, "kinetic_energy": "H 92%", "motion": "stretches N–H antisymmetrically"}, {"frequency_cm-1": 3474, "symmetry": "Bu (⊥ b)", "relative_intensity": 1, "raman_active": false, "kinetic_energy": "H 92%", "motion": "stretches N–H antisymmetrically"}, {"frequency_cm-1": 3475, "symmetry": "Ag", "relative_intensity": null, "raman_active": true, "kinetic_energy": "H 92%", "motion": "stretches N–H antisymmetrically"}, {"frequency_cm-1": 3475, "symmetry": "Bg", "relative_intensity": null, "raman_active": true, "kinetic_energy": "H 92%", "motion": "stretches N–H antisymmetrically"}, {"frequency_cm-1": 3481, "symmetry": "Ag", "relative_intensity": null, "raman_active": true, "kinetic_energy": "H 92%", "motion": "stretches N–H antisymmetrically"}, {"frequency_cm-1": 3481, "symmetry": "Bg", "relative_intensity": null, "raman_active": true, "kinetic_energy": "H 92%", "motion": "stretches N–H antisymmetrically"}, {"frequency_cm-1": 3481, "symmetry": "Au (∥ b)", "relative_intensity": 1, "raman_active": false, "kinetic_energy": "H 92%", "motion": "stretches N–H antisymmetrically"}, {"frequency_cm-1": 3481, "symmetry": "Bu (⊥ b)", "relative_intensity": 0, "raman_active": false, "kinetic_energy": "H 92%", "motion": "stretches N–H antisymmetrically"}]}, "ground_state": {"method": "r²SCAN", "program": "dft", "energy_above_hull_meV_per_atom": 0, "magnetic_order": "none"}, "notes_on_the_results": {"notes": ["The Born charges, as means over directions and each element's atoms, are 1.13 for K, 2.13 for Ca, −1.29 for N and 0.10 for H. A line's dipole needn't follow from the mean Born charges, since their principal values run from −1.76 to −0.88 for N and from −0.25 to 0.34 for H.", "The lowest vibration at Γ, at 37 cm⁻¹, is too near zero to tell whether the crystal would distort."]}, "run_times": {"this_property": ["r²SCAN DFPT Γ-point phonons, permittivity and Born charges with their ground state (44 atoms, 32 k-points, further k-points of its own for the field's response): 4.3 min on 16 vCPUs (Intel Xeon)."]}}